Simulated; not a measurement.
{"formula": "SrU2S6", "space_group": "P-31m", "property": "Bader charges", "method": {"name": "r²SCAN+rVV10, with Bader's analysis of the density", "program": "our DFT code", "known_error": "In our tests on over 100 crystals, our DFT code's and VASP's mean charges of an element differed by 0.01 e in the median, and by about 0.3 e at most, in perchlorates, where our DFT code's match a calculation with all the electrons."}, "notes": ["A Bader charge is not an oxidation state: in a salt it's usually smaller, and in an alloy it also counts how the atoms share the space.", "Our own script averages the atoms' charges, and gives any maximum of the density on a bond between two like atoms of a non-metal or metalloid to those atoms.", "The values leave out spin–orbit coupling.", "The remaining notes are on the crystal's structure and ground state.", "A partly filled 5f shell has several states in r²SCAN, and a calculation can end in one that is up to 0.1 eV per atom above the lowest, with another gap and another ranking of the magnetic orders.", "The ground state's moments on uranium are the spins alone, without the orbital moments that spin–orbit coupling brings. The real moments on uranium, and their order, may be quite different, or they may vanish.", "r²SCAN puts the filled 5f levels of uranium too high and the empty ones too low, so the real gap may be much wider than r²SCAN's.", "With spin–orbit coupling a gap in r²SCAN+rVV10 is usually too narrow, so it needn't be nearer the real one than the gap without.", "r²SCAN+rVV10 can choose the wrong magnetic order, or give one to a crystal that really has none."], "structure": {"cell": {"a": 6.888, "c": 6.111}, "sites": [["Sr", "1a", 0, 0, 0], ["U", "2d", "1/3", "2/3", 0.5], ["S", "6k", 0.3695, 0, 0.2645]], "relaxed_in": "r²SCAN+rVV10", "starting_structure": "a calculated one from the Alexandria database"}, "values": {"mean_charges_e": {"Sr": 1.61, "U": 2.2, "S": -1.0}, "mean_basin_volumes_Å3": {"Sr": 20.2, "U": 18.4, "S": 32.3}}, "ground_state": {"method": "r²SCAN+rVV10", "program": "our DFT code", "energy_above_hull_meV_per_atom": 72, "magnetic_order": "antiferromagnetic"}, "run_times": {"this_property": ["Our DFT code, r²SCAN+rVV10 single point with Bader charges (18 atoms, 75 k-points, spin-polarised): 40 s on 16 vCPUs (Intel Xeon)."]}}